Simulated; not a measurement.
{"formula": "Ba2TaO5", "space_group": "Pnma", "property": "infrared spectrum", "method": {"name": "r²SCAN, from the harmonic vibrations at Γ and the Born charges, with those charges from Berry phases, and with the electronic permittivity in HSE06", "program": "dft", "known_error": "In our tests of r²SCAN on 200 measured infrared and Raman lines of 41 crystals, half of the frequencies were within 1.6% and nine in ten within 7%, soft ones worst, but no intensity was compared with a measurement; none of those tests was on a magnet."}, "notes": ["In our tests HSE06's electronic permittivity was 5% below the measured one in MnO, and 7 to 25% below PBEsol+U's in four oxides.", "By symmetry, the optical modes are 13Ag + 8B1g + 13B2g + 8B3g, seen in Raman spectra alone; 15B1u + 10B2u + 15B3u, seen in infrared spectra alone; and 11Au, seen in neither.", "Only a few kinds of bond are examined in naming a mode's motion, so it may also stretch others.", "The lines are at their harmonic, transverse frequencies. Stability away from Γ wasn't calculated. Intensities are areas, averaged over directions and for a mole of the formula as it's written. A relative one has the largest as 100, and is null where symmetry forbids the line. Brackets give the direction of the field that is absorbed. Only the main shares of the kinetic energy are given.", "The values leave out spin–orbit coupling.", "The remaining notes are on the crystal's structure and ground state.", "Where the moments lie on non-metals, the gap in r²SCAN can be far narrower than a hybrid functional's.", "r²SCAN can choose the wrong magnetic order, or give one to a crystal that really has none."], "caution": "The crystal's structure or ground state is in some doubt; see the notes after the results.", "structure": {"cell": {"a": 7.632, "b": 5.863, "c": 11.457}, "sites": [["Ba", "4c", 0.0205, 0.25, 0.2165], ["Ba", "4c", 0.3346, 0.25, 0.9158], ["Ta", "4c", 0.3034, 0.25, 0.5623], ["O", "4a", 0, 0, 0], ["O", "4c", 0.2248, 0.25, 0.402], ["O", "4c", 0.4955, 0.25, 0.6763], ["O", "8d", 0.1685, 0.0059, 0.6171]], "relaxed_in": "r²SCAN", "starting_structure": "a calculated one from the Alexandria database"}, "values": {"infrared_active_lines": 40, "strongest_line_cm-1": 650, "its_intensity_km_per_mol": 899, "total_intensity_km_per_mol": 5475, "highest_polar_longitudinal_frequency_cm-1": 807, "lines": [{"frequency_cm-1": 38, "symmetry": "B1u (∥ c)", "relative_intensity": 0, "raman_active": false, "kinetic_energy": "Ba 46%, Ta 35%, O 19%"}, {"frequency_cm-1": 50, "symmetry": "B2g", "relative_intensity": null, "raman_active": true, "kinetic_energy": "Ba 62%, Ta 20%, O 17%"}, {"frequency_cm-1": 55, "symmetry": "Ag", "relative_intensity": null, "raman_active": true, "kinetic_energy": "Ba 79%"}, {"frequency_cm-1": 59, "symmetry": "Au", "relative_intensity": null, "raman_active": false, "kinetic_energy": "Ba 42%, Ta 35%, O 23%"}, {"frequency_cm-1": 68, "symmetry": "B3g", "relative_intensity": null, "raman_active": true, "kinetic_energy": "Ba 79%, Ta 17%"}, {"frequency_cm-1": 71, "symmetry": "Au", "relative_intensity": null, "raman_active": false, "kinetic_energy": "Ba 73%, O 26%"}, {"frequency_cm-1": 71, "symmetry": "B2u (∥ b)", "relative_intensity": 3, "raman_active": false, "kinetic_energy": "O 76%, Ba 23%"}, {"frequency_cm-1": 72, "symmetry": "B3u (∥ a)", "relative_intensity": 0, "raman_active": false, "kinetic_energy": "Ba 93%"}, {"frequency_cm-1": 74, "symmetry": "B3u (∥ a)", "relative_intensity": 2, "raman_active": false, "kinetic_energy": "Ba 88%"}, {"frequency_cm-1": 74, "symmetry": "Au", "relative_intensity": null, "raman_active": false, "kinetic_energy": "O 76%, Ba 22%"}, {"frequency_cm-1": 75, "symmetry": "Ag", "relative_intensity": null, "raman_active": true, "kinetic_energy": "Ba 92%"}, {"frequency_cm-1": 75, "symmetry": "B1g", "relative_intensity": null, "raman_active": true, "kinetic_energy": "Ba 92%"}, {"frequency_cm-1": 80, "symmetry": "B1g", "relative_intensity": null, "raman_active": true, "kinetic_energy": "Ba 56%, Ta 36%"}, {"frequency_cm-1": 83, "symmetry": "B2g", "relative_intensity": null, "raman_active": true, "kinetic_energy": "Ba 85%"}, {"frequency_cm-1": 86, "symmetry": "Ag", "relative_intensity": null, "raman_active": true, "kinetic_energy": "Ba 91%"}, {"frequency_cm-1": 91, "symmetry": "B3g", "relative_intensity": null, "raman_active": true, "kinetic_energy": "Ba 69%, Ta 16%, O 16%"}, {"frequency_cm-1": 92, "symmetry": "B2u (∥ b)", "relative_intensity": 25, "raman_active": false, "kinetic_energy": "O 72%, Ba 16%"}, {"frequency_cm-1": 95, "symmetry": "B1u (∥ c)", "relative_intensity": 0, "raman_active": false, "kinetic_energy": "Ba 72%, Ta 19%"}, {"frequency_cm-1": 100, "symmetry": "Au", "relative_intensity": null, "raman_active": false, "kinetic_energy": "O 70%, Ta 19%"}, {"frequency_cm-1": 102, "symmetry": "Ag", "relative_intensity": null, "raman_active": true, "kinetic_energy": "Ba 73%, Ta 20%"}, {"frequency_cm-1": 103, "symmetry": "B3u (∥ a)", "relative_intensity": 11, "raman_active": false, "kinetic_energy": "Ba 67%, Ta 23%"}, {"frequency_cm-1": 104, "symmetry": "B1u (∥ c)", "relative_intensity": 14, "raman_active": false, "kinetic_energy": "Ba 64%, Ta 23%"}, {"frequency_cm-1": 106, "symmetry": "B2u (∥ b)", "relative_intensity": 23, "raman_active": false, "kinetic_energy": "O 53%, Ba 34%"}, {"frequency_cm-1": 109, "symmetry": "B3g", "relative_intensity": null, "raman_active": true, "kinetic_energy": "O 53%, Ba 39%"}, {"frequency_cm-1": 109, "symmetry": "B2u (∥ b)", "relative_intensity": 1, "raman_active": false, "kinetic_energy": "Ba 61%, O 37%"}, {"frequency_cm-1": 111, "symmetry": "B2g", "relative_intensity": null, "raman_active": true, "kinetic_energy": "Ba 45%, Ta 44%"}, {"frequency_cm-1": 111, "symmetry": "Au", "relative_intensity": null, "raman_active": false, "kinetic_energy": "O 53%, Ba 42%"}, {"frequency_cm-1": 113, "symmetry": "B1g", "relative_intensity": null, "raman_active": true, "kinetic_energy": "O 77%, Ba 17%"}, {"frequency_cm-1": 116, "symmetry": "B2g", "relative_intensity": null, "raman_active": true, "kinetic_energy": "Ba 60%, Ta 22%, O 18%"}, {"frequency_cm-1": 119, "symmetry": "B3u (∥ a)", "relative_intensity": 13, "raman_active": false, "kinetic_energy": "Ba 45%, Ta 38%, O 17%"}, {"frequency_cm-1": 121, "symmetry": "B1u (∥ c)", "relative_intensity": 2, "raman_active": false, "kinetic_energy": "Ba 81%"}, {"frequency_cm-1": 123, "symmetry": "Ag", "relative_intensity": null, "raman_active": true, "kinetic_energy": "Ta 49%, Ba 29%, O 21%"}, {"frequency_cm-1": 131, "symmetry": "B3u (∥ a)", "relative_intensity": 0, "raman_active": false, "kinetic_energy": "Ba 47%, Ta 41%"}, {"frequency_cm-1": 138, "symmetry": "B2g", "relative_intensity": null, "raman_active": true, "kinetic_energy": "Ba 81%"}, {"frequency_cm-1": 138, "symmetry": "B1g", "relative_intensity": null, "raman_active": true, "kinetic_energy": "O 45%, Ba 30%, Ta 24%"}, {"frequency_cm-1": 143, "symmetry": "Ag", "relative_intensity": null, "raman_active": true, "kinetic_energy": "Ta 60%, Ba 23%, O 17%"}, {"frequency_cm-1": 149, "symmetry": "B3g", "relative_intensity": null, "raman_active": true, "kinetic_energy": "O 54%, Ta 37%"}, {"frequency_cm-1": 153, "symmetry": "B1u (∥ c)", "relative_intensity": 12, "raman_active": false, "kinetic_energy": "Ba 62%, O 30%"}, {"frequency_cm-1": 157, "symmetry": "B2u (∥ b)", "relative_intensity": 3, "raman_active": false, "kinetic_energy": "O 90%"}, {"frequency_cm-1": 162, "symmetry": "B2g", "relative_intensity": null, "raman_active": true, "kinetic_energy": "Ba 60%, Ta 31%"}, {"frequency_cm-1": 164, "symmetry": "B3u (∥ a)", "relative_intensity": 3, "raman_active": false, "kinetic_energy": "O 87%"}, {"frequency_cm-1": 168, "symmetry": "B1u (∥ c)", "relative_intensity": 2, "raman_active": false, "kinetic_energy": "O 69%, Ba 19%"}, {"frequency_cm-1": 180, "symmetry": "Au", "relative_intensity": null, "raman_active": false, "kinetic_energy": "O 90%"}, {"frequency_cm-1": 193, "symmetry": "B3g", "relative_intensity": null, "raman_active": true, "kinetic_energy": "O 97%"}, {"frequency_cm-1": 206, "symmetry": "B2g", "relative_intensity": null, "raman_active": true, "kinetic_energy": "O 70%, Ta 28%"}, {"frequency_cm-1": 209, "symmetry": "Ag", "relative_intensity": null, "raman_active": true, "kinetic_energy": "O 72%, Ta 17%"}, {"frequency_cm-1": 216, "symmetry": "B2u (∥ b)", "relative_intensity": 47, "raman_active": false, "kinetic_energy": "O 67%, Ta 30%"}, {"frequency_cm-1": 217, "symmetry": "B1g", "relative_intensity": null, "raman_active": true, "kinetic_energy": "O 98%"}, {"frequency_cm-1": 220, "symmetry": "Au", "relative_intensity": null, "raman_active": false, "kinetic_energy": "O 76%, Ta 21%"}, {"frequency_cm-1": 248, "symmetry": "B1u (∥ c)", "relative_intensity": 2, "raman_active": false, "kinetic_energy": "O 77%, Ta 22%"}, {"frequency_cm-1": 253, "symmetry": "Au", "relative_intensity": null, "raman_active": false, "kinetic_energy": "O 94%"}, {"frequency_cm-1": 258, "symmetry": "B1g", "relative_intensity": null, "raman_active": true, "kinetic_energy": "O 80%, Ta 16%"}, {"frequency_cm-1": 259, "symmetry": "B3u (∥ a)", "relative_intensity": 23, "raman_active": false, "kinetic_energy": "O 83%, Ta 16%"}, {"frequency_cm-1": 263, "symmetry": "B2u (∥ b)", "relative_intensity": 20, "raman_active": false, "kinetic_energy": "O 97%"}, {"frequency_cm-1": 264, "symmetry": "B3u (∥ a)", "relative_intensity": 2, "raman_active": false, "kinetic_energy": "O 99%"}, {"frequency_cm-1": 266, "symmetry": "B3g", "relative_intensity": null, "raman_active": true, "kinetic_energy": "O 90%"}, {"frequency_cm-1": 284, "symmetry": "B1u (∥ c)", "relative_intensity": 0, "raman_active": false, "kinetic_energy": "O 97%"}, {"frequency_cm-1": 288, "symmetry": "Ag", "relative_intensity": null, "raman_active": true, "kinetic_energy": "O 95%"}, {"frequency_cm-1": 299, "symmetry": "B1g", "relative_intensity": null, "raman_active": true, "kinetic_energy": "O 98%"}, {"frequency_cm-1": 300, "symmetry": "B3g", "relative_intensity": null, "raman_active": true, "kinetic_energy": "O 96%"}, {"frequency_cm-1": 302, "symmetry": "B1u (∥ c)", "relative_intensity": 39, "raman_active": false, "kinetic_energy": "O 82%, Ta 17%"}, {"frequency_cm-1": 311, "symmetry": "B2g", "relative_intensity": null, "raman_active": true, "kinetic_energy": "O 96%"}, {"frequency_cm-1": 313, "symmetry": "Au", "relative_intensity": null, "raman_active": false, "kinetic_energy": "O 100%"}, {"frequency_cm-1": 315, "symmetry": "B2u (∥ b)", "relative_intensity": 8, "raman_active": false, "kinetic_energy": "O 100%"}, {"frequency_cm-1": 325, "symmetry": "B3u (∥ a)", "relative_intensity": 54, "raman_active": false, "kinetic_energy": "O 85%"}, {"frequency_cm-1": 340, "symmetry": "B3u (∥ a)", "relative_intensity": 0, "raman_active": false, "kinetic_energy": "O 96%"}, {"frequency_cm-1": 343, "symmetry": "B1u (∥ c)", "relative_intensity": 3, "raman_active": false, "kinetic_energy": "O 96%"}, {"frequency_cm-1": 352, "symmetry": "Ag", "relative_intensity": null, "raman_active": true, "kinetic_energy": "O 95%"}, {"frequency_cm-1": 361, "symmetry": "B2g", "relative_intensity": null, "raman_active": true, "kinetic_energy": "O 94%"}, {"frequency_cm-1": 380, "symmetry": "Ag", "relative_intensity": null, "raman_active": true, "kinetic_energy": "O 95%"}, {"frequency_cm-1": 388, "symmetry": "B3u (∥ a)", "relative_intensity": 4, "raman_active": false, "kinetic_energy": "O 99%"}, {"frequency_cm-1": 396, "symmetry": "B2g", "relative_intensity": null, "raman_active": true, "kinetic_energy": "O 96%"}, {"frequency_cm-1": 406, "symmetry": "B1u (∥ c)", "relative_intensity": 0, "raman_active": false, "kinetic_energy": "O 99%"}, {"frequency_cm-1": 432, "symmetry": "B2u (∥ b)", "relative_intensity": 0, "raman_active": false, "kinetic_energy": "O 100%", "motion": "stretches Ta–O"}, {"frequency_cm-1": 433, "symmetry": "Au", "relative_intensity": null, "raman_active": false, "kinetic_energy": "O 100%", "motion": "stretches Ta–O"}, {"frequency_cm-1": 461, "symmetry": "B3u (∥ a)", "relative_intensity": 2, "raman_active": false, "kinetic_energy": "O 99%", "motion": "stretches Ta–O"}, {"frequency_cm-1": 464, "symmetry": "B1u (∥ c)", "relative_intensity": 1, "raman_active": false, "kinetic_energy": "O 99%", "motion": "stretches Ta–O"}, {"frequency_cm-1": 546, "symmetry": "Ag", "relative_intensity": null, "raman_active": true, "kinetic_energy": "O 91%", "motion": "stretches Ta–O"}, {"frequency_cm-1": 552, "symmetry": "B2g", "relative_intensity": null, "raman_active": true, "kinetic_energy": "O 91%", "motion": "stretches Ta–O"}, {"frequency_cm-1": 565, "symmetry": "B1u (∥ c)", "relative_intensity": 41, "raman_active": false, "kinetic_energy": "O 92%", "motion": "stretches Ta–O"}, {"frequency_cm-1": 573, "symmetry": "B3u (∥ a)", "relative_intensity": 64, "raman_active": false, "kinetic_energy": "O 93%", "motion": "stretches Ta–O"}, {"frequency_cm-1": 627, "symmetry": "Ag", "relative_intensity": null, "raman_active": true, "kinetic_energy": "O 95%", "motion": "stretches Ta–O"}, {"frequency_cm-1": 638, "symmetry": "B2g", "relative_intensity": null, "raman_active": true, "kinetic_energy": "O 94%", "motion": "stretches Ta–O"}, {"frequency_cm-1": 645, "symmetry": "B1u (∥ c)", "relative_intensity": 50, "raman_active": false, "kinetic_energy": "O 95%", "motion": "stretches Ta–O"}, {"frequency_cm-1": 650, "symmetry": "B1g", "relative_intensity": null, "raman_active": true, "kinetic_energy": "O 92%", "motion": "stretches Ta–O"}, {"frequency_cm-1": 650, "symmetry": "B2u (∥ b)", "relative_intensity": 100, "raman_active": false, "kinetic_energy": "O 93%", "motion": "stretches Ta–O"}, {"frequency_cm-1": 651, "symmetry": "Au", "relative_intensity": null, "raman_active": false, "kinetic_energy": "O 93%", "motion": "stretches Ta–O"}, {"frequency_cm-1": 654, "symmetry": "B3g", "relative_intensity": null, "raman_active": true, "kinetic_energy": "O 92%", "motion": "stretches Ta–O"}, {"frequency_cm-1": 682, "symmetry": "B3u (∥ a)", "relative_intensity": 1, "raman_active": false, "kinetic_energy": "O 95%", "motion": "stretches Ta–O"}, {"frequency_cm-1": 779, "symmetry": "B1u (∥ c)", "relative_intensity": 11, "raman_active": false, "kinetic_energy": "O 99%", "motion": "stretches Ta–O"}, {"frequency_cm-1": 785, "symmetry": "Ag", "relative_intensity": null, "raman_active": true, "kinetic_energy": "O 98%", "motion": "stretches Ta–O"}, {"frequency_cm-1": 786, "symmetry": "B3u (∥ a)", "relative_intensity": 21, "raman_active": false, "kinetic_energy": "O 98%", "motion": "stretches Ta–O"}, {"frequency_cm-1": 795, "symmetry": "B2g", "relative_intensity": null, "raman_active": true, "kinetic_energy": "O 98%", "motion": "stretches Ta–O"}]}, "ground_state": {"method": "r²SCAN", "program": "dft", "energy_above_hull_meV_per_atom": 86, "magnetic_order": "ferromagnetic", "kind_of_order_is_decided_in_this_method": false}, "notes_on_the_results": {"notes": ["The Born charges, as means over directions and each element's atoms, are 2.88 for Ba, 4.22 for Ta and −2.00 for O. A line's dipole needn't follow from the mean Born charges, since their principal values run from 2.28 to 3.47 for Ba, from 2.78 to 5.16 for Ta and from −3.67 to 0.86 for O.", "The remaining notes are on the crystal's structure and ground state.", "The magnetic order is undecided, since the lowest states are too close to rank with confidence."]}, "run_times": {"this_property": ["r²SCAN finite-difference Γ-point phonons with their ground state (32 atoms, 48 k-points, spin-polarised): 13 min on 16 vCPUs (Intel Xeon).", "r²SCAN single point with Berry-phase polarisation, 30 runs (32 atoms, 140 k-points, spin-polarised): 19 s to 4.5 min each on 16 vCPUs, summing to 57 min.", "HSE06 single point (32 atoms, 16 k-points, spin-polarised): 58 s on 16 vCPUs (AMD EPYC).", "HSE06 DFPT permittivity and Born charges with their ground state (32 atoms, 16 k-points, further k-points of its own for the field's response, spin-polarised): 18 min on 32 vCPUs (Intel Xeon).", "Together these used 29 vCPU-hours."]}}